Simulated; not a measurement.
{"material": "amorphous Al₀.₈Mg₀.₂O₁.₄ on monolayer MoSe₂", "family": "amorphous insulators on monolayer channels", "design": {"channel": "MoSe2", "host": "Al", "guest": "Mg", "share": 0.2, "nitrogen": 0}, "what": "one periodic stack of amorphous Al₀.₈Mg₀.₂O₁.₄ and monolayer MoSe₂, with two interfaces", "formula": "Al48Mg12Mo12H8O88Se24", "method": "A stack is periodic, with one perfect trigonal prismatic sheet of 12 formula units between the two faces of a film of the insulator. The film was melted and quenched alone by the learned potential PET-MAD, with every mass set to 25 u, and four hydrogens on each face, which extra anions balance (two H₂O in an oxide). Restraints kept it within 21 Å, the anions apart, and each hydrogen on an anion near its face. That potential, with D3's dispersion, laid the sheet on the film and set the stack's height. Then r²SCAN+rVV10 relaxed its atoms for up to about eight steps at Γ, and r²SCAN at one other k-point lined up the sheet and the film's middle by the potentials at their atoms. The insulator's edges are medians over 6 cells of the glass alone, which PET-MAD quenched and r²SCAN relaxed. They are from PBE0 with 1/ε∞ of exact exchange, in one snapshot of PET-MAD's zero-point and 300 K vibrations. The sheet is cut from the 2H crystal, as r²SCAN+rVV10 relaxes that. Its edges are the free sheet's in HSE06, each moved as spin–orbit coupling moves r²SCAN's. The code is our DFT code, but for the crystal, the spin–orbit shifts and the glass's ε∞, which are VASP's.", "check_against_measurements": {"summary": "This method failed its check, against 20 barriers for holes by photoemission on MoS₂ and WS₂ of one or more layers. A change of insulator was 1.31 eV off (root mean square), where 0.5 was allowed and predicting no change gives 1.28. The values were 1.0 eV off, and the worst, one each of TiO₂ and ZnO, 2.5 eV. Three changes of channel on silica were 0.95 eV off, against 0.57. Six conduction edges by internal photoemission were from 0.4 eV too low to 1.4 eV too high. These figures are from before hydrogen was tethered to the anions in the melt. The channel's gap, which the barrier for electrons subtracts, is unchecked, as are the density, the permittivity and the bonds.", "properties": {}}, "caveats": ["The barriers rest on the dipoles of the film's faces, which the potential and the assumed amount of hydrogen set, and the standard errors leave that out. The potential feels no long-range field, and nothing keeps a film unpolarised. So a stack's barriers are for the film's middle, between faces whose own can differ by 2 eV. An insulator that is grown on a sheet may meet it quite differently, and its screening of the sheet's gap isn't included.", "A stack has a gap if r²SCAN gives it over 0.3 eV at its one k-point. The others are averaged in, and the mean is unsound if they are the majority.", "By our own rule, a cell is partly crystallised if its cations' strongest Bragg peak is over half a perfect crystal's. Glassy ones have 0.15 to 0.4 of it, and some lie between.", "The hybrid's gaps of these glasses can miss those of real films by about 2 eV either way. Silica's is 9.9 eV against a measured 8.9 (Afanas'ev and Stesmans, 2000).", "The quick quench leaves defects in some films, such as molecules of water, or silicon with under four anions."], "this_stack": {"electron_barrier_ev": 2.197, "hole_barrier_ev": 2.988, "r2scan_gap_at_one_k_point_ev": 2.004}, "mean_of_all_stacks": {"electron_barrier_ev": 2.07, "hole_barrier_ev": 3.113, "percent_with_a_gap": 100.0}, "partly_crystallised": false, "strongest_bragg_peak_of_the_cations": 0.245, "closest_pair_across_without_hydrogen": {"atoms": "Se–O", "angstrom": 2.98}, "hydrogens_on_no_anion": 0, "oxygens_with_two_or_more_hydrogens": 0, "quench_ps": 13.8, "structure_from_learned_potential": {"lattice_angstrom": [[11.46, 0.0, 0.0], [-5.73, 9.924, 0.0], [0.0, 0.0, 26.054]], "sites_fractional": [["Mo", 0.1859, 0.6815, 0.0564], ["Se", 0.8519, 0.3486, 0.9924], ["Se", 0.8522, 0.3482, 0.1196], ["Mo", 0.3531, 0.0151, 0.0558], ["Se", 0.0188, 0.6823, 0.9931], ["Se", 0.0186, 0.6812, 0.1198], ["Mo", 0.1859, 0.1815, 0.0564], ["Se", 0.8553, 0.851, 0.9951], ["Se", 0.8516, 0.8479, 0.1199], ["Mo", 0.3514, 0.5143, 0.0564], ["Se", 0.0185, 0.181, 0.9929], ["Se", 0.0201, 0.1838, 0.1198], ["Mo", 0.5187, 0.849, 0.0567], ["Se", 0.1857, 0.5152, 0.9926], ["Se", 0.1849, 0.5146, 0.1198], ["Mo", 0.5194, 0.3485, 0.0561], ["Se", 0.1855, 0.0147, 0.9926], ["Se", 0.1884, 0.0163, 0.1198], ["Mo", 0.6851, 0.681, 0.0567], ["Se", 0.3521, 0.3481, 0.9929], ["Se", 0.3522, 0.3479, 0.1198], ["Mo", 0.8524, 0.0165, 0.0572], ["Se", 0.5181, 0.6819, 0.9937], ["Se", 0.518, 0.6813, 0.1199], ["Mo", 0.6857, 0.1818, 0.056], ["Se", 0.3524, 0.8478, 0.9926], ["Se", 0.3515, 0.8487, 0.12], ["Mo", 0.8514, 0.5143, 0.0563], ["Se", 0.5196, 0.1823, 0.9923], ["Se", 0.5187, 0.1815, 0.1194], ["Mo", 0.0211, 0.8496, 0.0572], ["Se", 0.6857, 0.5158, 0.9927], ["Se", 0.685, 0.5143, 0.1199], ["Mo", 0.0187, 0.3489, 0.0559], ["Se", 0.6861, 0.0145, 0.993], ["Se", 0.6848, 0.0157, 0.1203], ["O", 0.4288, 0.3887, 0.3132], ["Mg", 0.0433, 0.8144, 0.5374], ["O", 0.1619, 0.9137, 0.3873], ["Al", 0.2591, 0.0289, 0.3364], ["O", 0.5504, 0.8734, 0.4725], ["O", 0.3604, 0.9045, 0.7553], ["O", 0.0028, 0.9087, 0.4806], ["O", 0.1791, 0.1118, 0.3096], ["O", 0.4779, 0.6068, 0.488], ["O", 0.7349, 0.7376, 0.899], ["Al", 0.913, 0.1661, 0.6237], ["Al", 0.224, 0.3759, 0.7555], ["O", 0.8708, 0.7309, 0.3863], ["Mg", 0.8767, 0.3763, 0.612], ["Al", 0.5202, 0.4942, 0.4568], ["O", 0.4204, 0.6018, 0.6558], ["Mg", 0.1724, 0.2776, 0.4334], ["Mg", 0.2572, 0.6739, 0.5843], ["Al", 0.0254, 0.6052, 0.6986], ["O", 0.1798, 0.4156, 0.3796], ["O", 0.6674, 0.6635, 0.311], ["Al", 0.4815, 0.3224, 0.5951], ["O", 0.1092, 0.119, 0.86], ["O", 0.0631, 0.7035, 0.4416], ["Mg", 0.9282, 0.0364, 0.5065], ["O", 0.7134, 0.5414, 0.6653], ["Al", 0.1199, 0.6153, 0.4823], ["O", 0.4576, 0.1699, 0.7206], ["Al", 0.8609, 0.0431, 0.3546], ["O", 0.7631, 0.3307, 0.4893], ["Al", 0.3374, 0.2202, 0.7024], ["O", 0.1419, 0.9385, 0.59], ["O", 0.909, 0.5437, 0.8337], ["Al", 0.9833, 0.3215, 0.7219], ["O", 0.0418, 0.0258, 0.2159], ["O", 0.0439, 0.0389, 0.7683], ["Al", 0.8013, 0.4058, 0.7985], ["Al", 0.2163, 0.7841, 0.4001], ["O", 0.8123, 0.4849, 0.5753], ["O", 0.1979, 0.9028, 0.6916], ["Al", 0.4541, 0.077, 0.7744], ["O", 0.5507, 0.3167, 0.5317], ["Mg", 0.1519, 0.1081, 0.5966], ["Mg", 0.615, 0.3312, 0.6897], ["O", 0.7135, 0.2672, 0.8455], ["O", 0.3279, 0.5465, 0.7684], ["O", 0.1128, 0.8241, 0.8134], ["Al", 0.2205, 0.7712, 0.7884], ["Al", 0.001, 0.1288, 0.8127], ["Al", 0.44, 0.7117, 0.4455], ["O", 0.2628, 0.7063, 0.6575], ["O", 0.157, 0.6402, 0.7441], ["O", 0.5565, 0.4904, 0.3908], ["Al", 0.8348, 0.7683, 0.3243], ["Al", 0.0117, 0.8286, 0.4258], ["O", 0.2556, 0.9239, 0.289], ["O", 0.1129, 0.6419, 0.2428], ["O", 0.0124, 0.1631, 0.3865], ["O", 0.6832, 0.839, 0.6425], ["O", 0.4685, 0.754, 0.5749], ["O", 0.3214, 0.2255, 0.5646], ["Al", 0.8223, 0.878, 0.6028], ["O", 0.9984, 0.6797, 0.6433], ["Al", 0.3288, 0.8726, 0.685], ["O", 0.3841, 0.1345, 0.8193], ["Al", 0.7197, 0.44, 0.5186], ["Al", 0.5144, 0.3357, 0.3539], ["O", 0.2646, 0.6637, 0.4417], ["O", 0.3676, 0.3332, 0.4593], ["O", 0.325, 0.303, 0.7574], ["O", 0.5275, 0.5101, 0.5869], ["Al", 0.3831, 0.2258, 0.503], ["O", 0.628, 0.1236, 0.414], ["O", 0.9499, 0.1621, 0.6904], ["O", 0.1824, 0.1432, 0.6721], ["O", 0.8197, 0.1267, 0.4745], ["O", 0.9168, 0.6342, 0.7384], ["O", 0.3511, 0.7725, 0.8279], ["O", 0.535, 0.5297, 0.8235], ["Al", 0.89, 0.3037, 0.4665], ["O", 0.3453, 0.5588, 0.3002], ["Al", 0.9449, 0.6922, 0.804], ["O", 0.7984, 0.706, 0.7963], ["O", 0.4882, 0.9457, 0.6527], ["Al", 0.1315, 0.756, 0.2896], ["Al", 0.517, 0.7909, 0.653], ["O", 0.1816, 0.6783, 0.3444], ["Al", 0.5068, 0.5693, 0.3355], ["O", 0.4526, 0.3561, 0.6625], ["Mg", 0.7514, 0.5426, 0.4012], ["O", 0.0042, 0.3196, 0.5901], ["Al", 0.7424, 0.5939, 0.7366], ["Al", 0.6834, 0.0062, 0.4365], ["Al", 0.439, 0.5857, 0.558], ["O", 0.9563, 0.0579, 0.5917], ["O", 0.7665, 0.1775, 0.629], ["O", 0.5672, 0.2354, 0.6223], ["O", 0.9088, 0.3528, 0.4004], ["O", 0.7318, 0.9316, 0.3923], ["Al", 0.0071, 0.3029, 0.3579], ["O", 0.7505, 0.901, 0.542], ["Al", 0.0427, 0.9738, 0.2775], ["O", 0.8236, 0.1756, 0.334], ["O", 0.9446, 0.8999, 0.6678], ["Al", 0.7533, 0.153, 0.8094], ["O", 0.3857, 0.9004, 0.3984], ["O", 0.4408, 0.646, 0.384], ["Al", 0.8363, 0.6162, 0.616], ["O", 0.5912, 0.5993, 0.7237], ["O", 0.1376, 0.6981, 0.5393], ["Al", 0.0711, 0.8611, 0.6476], ["O", 0.588, 0.0378, 0.7888], ["O", 0.4659, 0.7696, 0.7226], ["O", 0.0418, 0.4372, 0.4924], ["Mg", 0.1814, 0.0272, 0.8154], ["Al", 0.6735, 0.6938, 0.8388], ["O", 0.6814, 0.3609, 0.3603], ["Mg", 0.235, 0.3077, 0.3044], ["O", 0.0647, 0.2878, 0.7824], ["O", 0.263, 0.5105, 0.5561], ["O", 0.0963, 0.2308, 0.5024], ["Al", 0.4985, 0.6157, 0.773], ["Al", 0.021, 0.0527, 0.7024], ["Al", 0.2698, 0.5861, 0.3592], ["Al", 0.5009, 0.8559, 0.7823], ["O", 0.4164, 0.109, 0.4729], ["Al", 0.5376, 0.5404, 0.6584], ["O", 0.6884, 0.5317, 0.4733], ["Al", 0.1128, 0.3675, 0.5379], ["Al", 0.5939, 0.0963, 0.6176], ["O", 0.6717, 0.4162, 0.7624], ["O", 0.9883, 0.794, 0.29], ["O", 0.4147, 0.1575, 0.3654], ["O", 0.9428, 0.4325, 0.6826], ["Mg", 0.4797, 0.341, 0.8028], ["O", 0.5796, 0.0351, 0.5544], ["Al", 0.2894, 0.6006, 0.7043], ["O", 0.1623, 0.4208, 0.7007], ["O", 0.8403, 0.0811, 0.8315], ["O", 0.8607, 0.7528, 0.5804], ["O", 0.071, 0.3199, 0.2925], ["Mg", 0.5937, 0.1662, 0.5057], ["Al", 0.5974, 0.8942, 0.5396], ["O", 0.586, 0.7722, 0.8082], ["Al", 0.4494, 0.0646, 0.4128], ["Al", 0.7473, 0.2519, 0.3705], ["O", 0.8937, 0.944, 0.3121], ["O", 0.8381, 0.2899, 0.765], ["H", 0.0746, 0.6446, 0.2104], ["H", 0.0063, 0.2818, 0.2653], ["H", 0.3405, 0.597, 0.2679], ["H", 0.9614, 0.9713, 0.1965], ["H", 0.1077, 0.1366, 0.8959], ["H", 0.673, 0.731, 0.9252], ["H", 0.3418, 0.6978, 0.8478], ["H", 0.7232, 0.2851, 0.8817]]}, "structure_after_r2scan": {"lattice_angstrom": [[11.46, 0.0, 0.0], [-5.73, 9.924, 0.0], [0.0, 0.0, 26.054]], "sites_fractional": [["Mo", 0.2075, 0.7185, 0.0555], ["Se", 0.8736, 0.3854, 0.9915], ["Se", 0.8743, 0.3856, 0.1192], ["Mo", 0.3744, 0.052, 0.0552], ["Se", 0.0407, 0.7191, 0.9917], ["Se", 0.0408, 0.7186, 0.1193], ["Mo", 0.2075, 0.2181, 0.0558], ["Se", 0.8767, 0.8877, 0.9928], ["Se", 0.8725, 0.8836, 0.1185], ["Mo", 0.3729, 0.5512, 0.0556], ["Se", 0.0407, 0.2183, 0.9918], ["Se", 0.0414, 0.22, 0.1194], ["Mo", 0.5404, 0.8858, 0.0558], ["Se", 0.2073, 0.5521, 0.9915], ["Se", 0.207, 0.5518, 0.1195], ["Mo", 0.5411, 0.3854, 0.0557], ["Se", 0.2077, 0.052, 0.9916], ["Se", 0.2092, 0.0524, 0.1196], ["Mo", 0.7068, 0.7176, 0.0552], ["Se", 0.374, 0.3849, 0.9919], ["Se", 0.3739, 0.385, 0.1195], ["Mo", 0.8741, 0.053, 0.056], ["Se", 0.5388, 0.7184, 0.9924], ["Se", 0.5402, 0.7182, 0.1192], ["Mo", 0.7075, 0.2186, 0.0556], ["Se", 0.3741, 0.8852, 0.9916], ["Se", 0.3736, 0.8854, 0.1195], ["Mo", 0.8735, 0.552, 0.0554], ["Se", 0.5414, 0.2193, 0.9916], ["Se", 0.5407, 0.2183, 0.1193], ["Mo", 0.0423, 0.8863, 0.0559], ["Se", 0.707, 0.5513, 0.9916], ["Se", 0.7074, 0.552, 0.1194], ["Mo", 0.0409, 0.3858, 0.0552], ["Se", 0.7075, 0.0519, 0.9918], ["Se", 0.707, 0.0523, 0.1197], ["O", 0.4221, 0.3776, 0.3129], ["Mg", 0.0366, 0.8032, 0.5373], ["O", 0.156, 0.9006, 0.387], ["Al", 0.2554, 0.0155, 0.3364], ["O", 0.5467, 0.8638, 0.4725], ["O", 0.3582, 0.8972, 0.7547], ["O", 0.9961, 0.8967, 0.4801], ["O", 0.1745, 0.0967, 0.3097], ["O", 0.475, 0.5978, 0.4872], ["O", 0.7329, 0.7328, 0.8994], ["Al", 0.9102, 0.158, 0.6238], ["Al", 0.2157, 0.3669, 0.7558], ["O", 0.8666, 0.7196, 0.3849], ["Mg", 0.8705, 0.3657, 0.6117], ["Al", 0.5176, 0.4855, 0.4561], ["O", 0.4091, 0.5867, 0.6579], ["Mg", 0.1681, 0.2697, 0.4338], ["Mg", 0.2537, 0.6642, 0.5841], ["Al", 0.0102, 0.5909, 0.7004], ["O", 0.1749, 0.408, 0.3795], ["O", 0.6634, 0.6518, 0.3098], ["Al", 0.4787, 0.3169, 0.5957], ["O", 0.1021, 0.1094, 0.8603], ["O", 0.0567, 0.6907, 0.4417], ["Mg", 0.9216, 0.0244, 0.5075], ["O", 0.71, 0.5337, 0.6663], ["Al", 0.1147, 0.6037, 0.4826], ["O", 0.4518, 0.1616, 0.72], ["Al", 0.8571, 0.0335, 0.3542], ["O", 0.7588, 0.3215, 0.4901], ["Al", 0.3329, 0.2145, 0.7018], ["O", 0.1348, 0.9292, 0.5894], ["O", 0.9018, 0.5361, 0.8353], ["Al", 0.9732, 0.3096, 0.7229], ["O", 0.0409, 0.0322, 0.2171], ["O", 0.0354, 0.0297, 0.7687], ["Al", 0.7939, 0.3979, 0.8001], ["Al", 0.2123, 0.7728, 0.4009], ["O", 0.8084, 0.4771, 0.5756], ["O", 0.1977, 0.8991, 0.6903], ["Al", 0.4485, 0.0711, 0.7744], ["O", 0.5473, 0.3111, 0.5318], ["Mg", 0.1473, 0.1001, 0.5962], ["Mg", 0.6107, 0.3246, 0.69], ["O", 0.7099, 0.2612, 0.8481], ["O", 0.3188, 0.5368, 0.7686], ["O", 0.1061, 0.8162, 0.8125], ["Al", 0.2142, 0.7647, 0.7869], ["Al", 0.993, 0.1191, 0.8135], ["Al", 0.4357, 0.7024, 0.4452], ["O", 0.2765, 0.7077, 0.657], ["O", 0.1512, 0.6348, 0.7417], ["O", 0.5523, 0.4795, 0.39], ["Al", 0.8306, 0.7581, 0.3231], ["Al", 0.0059, 0.8163, 0.4254], ["O", 0.2574, 0.9123, 0.2895], ["O", 0.101, 0.6282, 0.2437], ["O", 0.0096, 0.1541, 0.3856], ["O", 0.6668, 0.7999, 0.6425], ["O", 0.4622, 0.743, 0.5746], ["O", 0.3186, 0.2172, 0.5652], ["Al", 0.8136, 0.8633, 0.6039], ["O", 0.9946, 0.6708, 0.6447], ["Al", 0.3291, 0.8703, 0.6844], ["O", 0.3763, 0.1273, 0.8188], ["Al", 0.7166, 0.433, 0.5186], ["Al", 0.5086, 0.3246, 0.3533], ["O", 0.2608, 0.6559, 0.4428], ["O", 0.3644, 0.3249, 0.4589], ["O", 0.3163, 0.2933, 0.7572], ["O", 0.5237, 0.5033, 0.5871], ["Al", 0.3793, 0.2184, 0.5034], ["O", 0.6249, 0.1141, 0.4131], ["O", 0.9419, 0.1513, 0.6909], ["O", 0.1766, 0.1356, 0.672], ["O", 0.815, 0.1172, 0.4747], ["O", 0.9075, 0.6239, 0.7404], ["O", 0.342, 0.7659, 0.828], ["O", 0.5252, 0.5257, 0.8231], ["Al", 0.884, 0.2935, 0.4662], ["O", 0.3467, 0.5559, 0.2993], ["Al", 0.9365, 0.6846, 0.8055], ["O", 0.7892, 0.6962, 0.7976], ["O", 0.4924, 0.9403, 0.6553], ["Al", 0.1284, 0.7473, 0.2897], ["Al", 0.5059, 0.775, 0.6545], ["O", 0.1779, 0.6683, 0.3445], ["Al", 0.5021, 0.559, 0.3347], ["O", 0.4505, 0.3508, 0.6628], ["Mg", 0.7476, 0.531, 0.3999], ["O", 0.0012, 0.3116, 0.5903], ["Al", 0.7335, 0.5847, 0.7382], ["Al", 0.6793, 0.9965, 0.4366], ["Al", 0.4354, 0.5767, 0.5568], ["O", 0.9492, 0.0463, 0.5928], ["O", 0.7628, 0.167, 0.628], ["O", 0.5649, 0.2284, 0.6222], ["O", 0.9028, 0.3417, 0.4], ["O", 0.7286, 0.923, 0.3923], ["Al", 0.0037, 0.2941, 0.3574], ["O", 0.7436, 0.8917, 0.5438], ["Al", 0.0362, 0.9653, 0.2768], ["O", 0.8214, 0.1664, 0.3331], ["O", 0.9398, 0.8901, 0.6682], ["Al", 0.7468, 0.1459, 0.812], ["O", 0.3809, 0.8918, 0.3991], ["O", 0.4358, 0.6351, 0.3838], ["Al", 0.8319, 0.6075, 0.6168], ["O", 0.5842, 0.5898, 0.7247], ["O", 0.13, 0.6846, 0.5399], ["Al", 0.0675, 0.8532, 0.6476], ["O", 0.5814, 0.0329, 0.791], ["O", 0.4678, 0.7579, 0.7262], ["O", 0.0375, 0.4249, 0.4917], ["Mg", 0.1746, 0.0201, 0.8149], ["Al", 0.6638, 0.6862, 0.8399], ["O", 0.6757, 0.3492, 0.3586], ["Mg", 0.2286, 0.289, 0.3029], ["O", 0.0564, 0.278, 0.783], ["O", 0.2593, 0.5005, 0.555], ["O", 0.0927, 0.2187, 0.5032], ["Al", 0.4922, 0.6181, 0.7714], ["Al", 0.0154, 0.0434, 0.7026], ["Al", 0.2667, 0.5768, 0.3576], ["Al", 0.4955, 0.8513, 0.7843], ["O", 0.414, 0.1024, 0.4729], ["Al", 0.5365, 0.539, 0.6585], ["O", 0.686, 0.5229, 0.4721], ["Al", 0.1089, 0.3569, 0.5378], ["Al", 0.5903, 0.0883, 0.6181], ["O", 0.6641, 0.4074, 0.7639], ["O", 0.9861, 0.7876, 0.2887], ["O", 0.4091, 0.1469, 0.3656], ["O", 0.9299, 0.4194, 0.6836], ["Mg", 0.4709, 0.3376, 0.8035], ["O", 0.5716, 0.0242, 0.5551], ["Al", 0.2806, 0.5893, 0.7045], ["O", 0.1509, 0.411, 0.7013], ["O", 0.8336, 0.0732, 0.8336], ["O", 0.8571, 0.7429, 0.5804], ["O", 0.0701, 0.3111, 0.2921], ["Mg", 0.5886, 0.1584, 0.5075], ["Al", 0.5904, 0.884, 0.5399], ["O", 0.58, 0.7689, 0.8112], ["Al", 0.4467, 0.0564, 0.4131], ["Al", 0.7427, 0.2409, 0.3691], ["O", 0.8873, 0.9337, 0.3112], ["O", 0.8304, 0.2811, 0.7668], ["H", 0.0554, 0.6269, 0.2127], ["H", 0.0058, 0.2718, 0.2648], ["H", 0.3383, 0.5862, 0.2659], ["H", 0.9564, 0.9961, 0.1994], ["H", 0.1048, 0.1293, 0.8962], ["H", 0.6997, 0.7784, 0.9205], ["H", 0.3322, 0.6941, 0.8499], ["H", 0.7218, 0.2825, 0.8841]]}, "definitions": "The barrier for holes is the channel's valence edge less the insulator's, and that for electrons is the insulator's conduction edge less the channel's. By our own rule, the glass's valence edge passes over one filled level for every 20 anions, which in oxides usually puts it 0.2 to 0.7 eV under the highest, and with nitrogen can put it further. Its conduction edge passes over up to as many empty levels that are spread over fewer than ten atoms.", "run_times": ["r²SCAN and HSE06 on the channel in our DFT code, 2 runs (3 to 12 atoms): 10 to 58 s each on 16 vCPUs (AMD EPYC).", "melt, quench and vibrations of the glass with PET-MAD, 6 runs (120 atoms): 1,024 to 1,135 s each on 4 vCPUs (Intel Xeon).", "r²SCAN relaxation of the glass in our DFT code, 6 runs (120 atoms): 125 to 513 s each on 16 vCPUs (AMD EPYC, Intel Xeon).", "levels of the glass in our DFT code, once with HSE06 and twice with dielectric-dependent PBE0, 6 runs (120 atoms): 179 to 343 s each on 16 vCPUs (AMD EPYC, Intel Xeon).", "melt and quench of the film with PET-MAD, 16 runs (156 atoms): 2,537 to 3,203 s each on 4 vCPUs (AMD EPYC).", "relaxation of the sheet on the film with PET-MAD and D3, 16 runs (192 atoms): 415 to 857 s each on 4 vCPUs (AMD EPYC).", "r²SCAN+rVV10 relaxation of the stack in our DFT code, 16 runs (192 atoms): 64 to 201 s each on 16 vCPUs (AMD EPYC, Intel Xeon)."]}